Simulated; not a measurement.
{"formula": "Cs3Bi2Br9", "space_group": "P-3m1", "property": "the gap in a hybrid that is tuned to an exact condition in this crystal", "method": {"name": "an optimally tuned hybrid, starting from the crystal as relaxed in r²SCAN+rVV10", "program": "Our DFT code; Quantum ESPRESSO 7.5 and the patched development version 8.0dev_s227 for the tuning; Wannier90 4.0.3", "run_in": "an optimally tuned hybrid with spin–orbit coupling", "in_general": "It is a PBE-based variant of Wing et al.'s hybrid (arXiv:2012.03278). Exact exchange has a share 1/ε∞ at long range. At short range it is tuned until removing an electron from a valence Wannier function costs its level's depth. Elements beyond Ni bring spin–orbit coupling. On 16 simple solids' measured cells, ours missed measured gaps by 0.13 eV on average, 0.4 at worst, allowing for omitted zero-point motion. Quantum ESPRESSO gives the energies, Wannier90 the function, pydefect the images' term and our DFT code the bands. Our own scripts find the share and the function's level and spread, and take spin–orbit coupling and off-mesh edges from a simpler hybrid.", "caveats": ["With r²SCAN's permittivity in place of a hybrid's, this version's gaps lay 0.1 eV under the published method's on average in 16 solids, and 0.3 eV under at most."]}, "notes": ["The crystal as relaxed in r²SCAN+rVV10 was calculated, with no atom moved, in a hybrid based on PBE whose share of exact exchange changes smoothly with the distance between electrons, from one value to another, and is half-way at 1.3 Å. That distance, set by a range parameter of 0.2 per bohr, is held fixed. Quantum ESPRESSO and Wannier90 tuned the share, and our DFT code gave the bands.", "The share at short range was tuned on a Wannier function of the topmost isolated valence bands (27 per formula unit), the one whose mean level was highest in a first trial. Its centre is at Br, and its spread is 1.98 Å².", "None of the solids behind this hybrid's stated error has an element beyond Ba, so its error here may be larger."], "values": {"band_gap_by_the_optimally_tuned_hybrid_in_eV": 3.12, "excess_of_the_least_direct_gap_over_the_band_gap_by_the_optimally_tuned_hybrid_in_eV": 0.2, "tuned_share_of_exact_exchange_at_short_range_in_%": 40.7, "spread_of_the_Wannier_function_that_it's_tuned_on_in_Å²": 1.98}, "structure": {"cell": {"a": 7.896, "c": 9.798}, "sites": [["Cs", "1a", 0, 0, 0], ["Cs", "2d", "1/3", "2/3", 0.336], ["Bi", "2d", "1/3", "2/3", 0.8068], ["Br", "3e", 0.5, 0, 0], ["Br", "6i", 0.1638, 0.8362, 0.6593]], "relaxed_in": "r²SCAN+rVV10", "starting_structure": "a measured one from the Crystallography Open Database"}, "notes_on_the_results": {"notes": ["At long range the share is 25.7%, the inverse of the electronic permittivity, which by perturbation theory in r²SCAN is 3.89, the mean of the principal values 3.88, 3.89 and 3.89.", "In exact theory, taking an electron out of the highest filled level costs just that level's depth. A solid's bands are too spread out to show whether a hybrid obeys this, so it is asked of the function. In a cell of 42 atoms, with 0.46 eV added for the hole's periodic images, taking the electron out cost 0.26 eV more than the depth at a share of 30%, and 0.01 eV less than the depth at a share of 41%. A straight line through those gives the tuned share, 40.7%. An error of a tenth in the images' term would move that by 1.9 points.", "Band gap in the tuned hybrid, with spin–orbit coupling: 3.12 eV, indirect, from a point near k = (0.11, 0.11, 0) to A. The least direct gap is 3.32 eV, at Γ. Without the coupling the band gap is 4.09 eV. The change that the coupling makes was found on a coarser k-mesh. Here k is in the reciprocal axes of the conventional cell."]}, "run_times": {"this_calculation": ["Our DFT code, r²SCAN DFPT permittivity and Born charges with their ground state (14 atoms, 36 k-points, further k-points of its own for the field's response): 14 s on 16 vCPUs (AMD EPYC).", "pydefect, image-charge correction: 2 s on 4 vCPUs (Intel Xeon).", "Our DFT code, PBE-based global hybrid single point with band energies, 2 runs (14 atoms): 3.7 min (9 k-points, bands at 6 k-points) and 4.3 min (18 k-points, bands at 4 k-points) on 16 vCPUs (Intel Xeon).", "Our DFT code, range-separated hybrid single point, 2 runs (14 atoms): 69 s (9 k-points) and 2.0 min (18 k-points) on 16 vCPUs (Intel Xeon).", "Our DFT code, r²SCAN+SOC single point with band energies (14 atoms, 18 k-points, with a search for the band edges over many further k-points): 28 s on 16 vCPUs (AMD EPYC).", "Our DFT code, PBE-based global hybrid+SOC single point with band energies (14 atoms, 9 k-points, bands at 3 k-points): 4.8 min on 32 vCPUs (Intel Xeon)."]}}